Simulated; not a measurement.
{"formula": "SrSc2O4", "space_group": "Pnma", "property": "pair of antisites", "of": {"defect": "Sc and Sr on each other's sites", "ends_as": "another defect, in which an exchanged atom lies far from the site that it was given", "charge": 0}, "method": {"name": "r²SCAN supercell, relaxed in a fixed cell", "program": "our DFT code", "known_error": "It wasn't checked against measurement; in our tests larger cells changed it by up to 0.52 eV, and may change it by more where the two atoms aren't neighbours or leave their sites."}, "notes": ["Two nearby atoms of unlike elements, from among Sc and Sr, were exchanged in a supercell of 112 atoms that repeats every 11.6 Å, and all atoms were relaxed in the fixed cell.", "Only the neutral defect was calculated, though in a crystal with a gap a charged one may cost less.", "An element's sites are numbered in the order in which the structure lists them.", "The remaining notes are on the crystal's structure and ground state.", "The gap in r²SCAN is typically 20 to 30% too narrow, by our tests."], "caution": "The crystal's structure or ground state is in some doubt; see the notes after the results.", "structure": {"cell": {"a": 9.696, "b": 3.186, "c": 11.295}, "sites": [["Sr", "4c", 0.2447, 0.25, 0.1537], ["Sc", "4c", 0.0697, 0.25, 0.39], ["Sc", "4c", 0.0787, 0.25, 0.8939], ["O", "4c", 0.0745, 0.25, 0.5737], ["O", "4c", 0.2925, 0.25, 0.8403], ["O", "4c", 0.3835, 0.25, 0.5205], ["O", "4c", 0.4782, 0.25, 0.2834]], "relaxed_in": "r²SCAN", "starting_structure": "a calculated one from the Alexandria database"}, "values": {"energy_to_exchange_two_nearby_atoms_eV": 2.67}, "ground_state": {"method": "r²SCAN", "program": "our DFT code", "energy_above_hull_meV_per_atom": 0, "magnetic_order": "none"}, "notes_on_the_results": {"notes": ["The cheapest pair is Sc1–Sr (3.16 Å), whose exchange takes 2.67 eV.", "The exchanged Sc ends 1.1 Å from the site that it was given, so the energy is that of what the swap turns into, and not of a plain pair of antisites. The distances that shorten by 0.4 Å or more, to under 3.6 Å, are 1 Sc–Sc from 3.35 to 2.81 Å, 4 O–Sc from 2.53 to 2.08 Å, 1 O–Sc from 3.57 to 2.12 Å, 2 Sc–Sc from 3.83 to 3.08 Å and 1 O–Sc from 4.10 to 3.40 Å. One Sc atom moves by 1.1 Å.", "The crystal's gap in r²SCAN is 4.01 eV, and the swap leaves no level deep in it, and no free electrons or holes.", "A learned potential (PET-OMat) gave DFT its first guesses, and found no other low minimum by pushing the atoms around this pair, leaving aside any in which it goes back. Also relaxed: Sc2–Sr (3.56 Å), 0.10 eV higher; Sc1–Sr (3.19 Å), 0.15 eV higher; Sc2–Sr (3.58 Å), 0.42 eV higher; Sc2–Sr (3.35 Å), 0.44 eV higher.", "The remaining notes are on the crystal's structure and ground state.", "Only estimates put some other structures of this formula higher, so one may still be lower. They rest partly on a stored DFT result in ABINIT's r²SCAN, shifted by a fit to the scale of our DFT code's r²SCAN, and partly on a structure that a learned potential relaxed, and DFT didn't."]}, "run_times": {"this_property": ["The learned potential PET-OMat, relaxations of a supercell with an antisite pair (112 atoms, 5 defect positions): 91 s on 16 vCPUs (AMD EPYC).", "Our DFT code, r²SCAN relaxation in a fixed cell, 6 runs (112 atoms, 4 k-points): from 29 s (4 steps) to 44 s (6 steps) on 16 vCPUs (AMD EPYC), summing to 3.7 min.", "Our DFT code, r²SCAN single point, 12 runs (112 atoms): from 38 s (4 k-points, spin-polarised) to 68 s (16 k-points) on 16 vCPUs (AMD EPYC), summing to 9.7 min.", "Our DFT code, r²SCAN single point, 2 runs (28 atoms): 12 s (16 k-points) and 22 s (64 k-points) on 4 vCPUs (AMD EPYC).", "Together these used 4.0 vCPU-hours.", "Its runs, timed or not, include those on the perfect crystal."]}}